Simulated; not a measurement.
{"formula": "La5Mo2O12", "space_group": "P1", "property": "a calculation that gave no result", "of": {"calculation": "a slab", "settings": {"faces": 3, "most_electrons": 3000, "hybrid_electrons": 1650, "states": true, "thickness": 12, "hybrid": true}, "face": "(1 0 0)", "cut": "2 of 2"}, "method": {"name": "a slab, for the crystal as relaxed in r²SCAN+U (U = 2.7 eV on Mo)", "program": "dft"}, "notes": ["Those differ slightly, which adds to the error of any difference between the runs, and can by itself fail a check.", "The remaining notes are on the crystal's structure and ground state.", "The gap in r²SCAN+U may be too narrow, but a U on Mo or W can also open a gap in a crystal that is really a metal.", "r²SCAN+U can choose the wrong magnetic order, or give one to a crystal that really has none.", "With a U, an order of the d orbitals can distort a crystal far more than it really does."], "caution": "The crystal's structure or ground state is in some doubt; see the notes after the results.", "structure": {"cell": {"a": 6.127, "b": 7.141, "c": 7.823, "alpha": 105.71, "beta": 90.06, "gamma": 115.33}, "sites": [["La", "1a", 0, 0, 0], ["La", "1a", 0.0043, 0.9998, 0.5273], ["La", "1a", 0.3819, 0.7656, 0.7167], ["La", "1a", 0.388, 0.7633, 0.1893], ["La", "1a", 0.6922, 0.3826, 0.8552], ["Mo", "1a", 0.4666, 0.3814, 0.359], ["Mo", "1a", 0.9382, 0.3821, 0.3531], ["O", "1a", 0.1005, 0.6964, 0.9384], ["O", "1a", 0.1214, 0.7045, 0.4385], ["O", "1a", 0.2001, 0.3802, 0.525], ["O", "1a", 0.2096, 0.3842, 0.1835], ["O", "1a", 0.2857, 0.0764, 0.2803], ["O", "1a", 0.2895, 0.0734, 0.7811], ["O", "1a", 0.5914, 0.6868, 0.4321], ["O", "1a", 0.5987, 0.6924, 0.9354], ["O", "1a", 0.6912, 0.3846, 0.541], ["O", "1a", 0.6982, 0.3781, 0.1764], ["O", "1a", 0.7858, 0.0676, 0.7757], ["O", "1a", 0.7995, 0.0592, 0.2827]], "relaxed_in": "r²SCAN+U (U = 2.7 eV on Mo)", "starting_structure": "a calculated one from the Alexandria database"}, "ground_state": {"method": "r²SCAN+U", "program": "dft", "energy_above_hull_meV_per_atom": 0, "magnetic_order": "antiferromagnetic"}, "notes_on_the_results": {"notes": ["The slab of (1 0 0) gave no values. A run needed more time or memory than it was given.", "The remaining notes are on the crystal's structure and ground state.", "The crystal's structure is within 0.1 Å of space group C2.", "The crystal's relaxation began in space group C2/m with 19 atoms in the primitive cell, and didn't keep that symmetry.", "A U works against bonds between atoms of Mo or W, and favours moments in their place. In this crystal, atoms of Mo or W have moments, and their polyhedra share edges or faces. Not all such neighbours really bond. But if these do, their moments, their couplings and the gap may be false, and a form with shorter bonds may be more stable. An oxide may also seem much more stable than it is: of 36 with such moments, the U lowered the energy above the hull in 28, and by over 100 meV per atom in 11."]}, "run_times": {"this_calculation": ["The learned potential PET-OMat, first guess at the structure, which DFT may not use (38 atoms): 12 s on 4 vCPUs (AMD EPYC).", "The learned potential PET-OMat, screening and relaxations of candidate slabs, 7 runs: from 9 s (at most 96 atoms) to 11 min (at most 200 atoms, 9 faces) on 16 vCPUs (AMD EPYC), summing to 27 min.", "r²SCAN+U single point, with its SCF unconverged, 2 runs (6 k-points, spin-polarised, cell with vacuum): 32 min (114 atoms) and 68 min (152 atoms) on 32 vCPUs (AMD EPYC).", "r²SCAN+U single point, 5 runs (6 k-points, spin-polarised, cell with vacuum): from 26 min (114 atoms) to 2.1 h (152 atoms) on 32 vCPUs, summing to 5.0 h.", "r²SCAN+U single point (76 atoms, 9 k-points, spin-polarised, cell with vacuum): 15 min on 16 vCPUs (AMD EPYC).", "r²SCAN+U single point, 17 runs (spin-polarised): from 29 s (38 atoms, 24 k-points) to 5.4 min (38 atoms, 336 k-points) on 16 vCPUs (AMD EPYC), summing to 38 min.", "r²SCAN+U single point, 6 runs (spin-polarised): from 3.6 min (38 atoms, 448 k-points) to 91 min (190 atoms, 32 k-points, cell with vacuum) on 32 vCPUs, summing to 4.1 h.", "r²SCAN+U relaxation in a fixed cell, 5 runs (spin-polarised): from 1.7 min (38 atoms, 24 k-points, 8 steps) to 10 min (114 atoms, 6 k-points, cell with vacuum, 10 steps) on 16 vCPUs (AMD EPYC), summing to 34 min.", "r²SCAN+U single point with band energies, 3 runs (spin-polarised): from 22 s (38 atoms, 18 k-points, bands at 1 k-point) to 8.7 min (114 atoms, 6 k-points, bands at 17 k-points, cell with vacuum) on 16 vCPUs (AMD EPYC), summing to 17 min.", "HSE06 single point with band energies (38 atoms, 18 k-points, bands at 3 k-points, spin-polarised): 2.3 min on 32 vCPUs (AMD EPYC).", "PBEsol+U single point, 2 runs (38 atoms, 4 k-points, spin-polarised): 17 s each on 4 vCPUs (AMD EPYC).", "PBEsol+U search for the lowest filling of the orbitals (38 atoms, 4 k-points, spin-polarised, light settings): 2.9 min on 4 vCPUs (AMD EPYC).", "HSE06 single point with band energies (38 atoms, 18 k-points, bands at 3 k-points, spin-polarised): 15 min on 32 vCPUs (AMD EPYC).", "HSE06 single point, 2 runs (76 atoms, 2 k-points, spin-polarised, cell with vacuum): 45 min each on 32 vCPUs.", "r²SCAN+U single point, out of memory, 2 runs (152 atoms, spin-polarised, cell with vacuum): 29 s (6 k-points) and 99 s (28 k-points) on 32 vCPUs.", "Together these used 436 vCPU-hours."]}}